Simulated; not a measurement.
{"formula": "Sr11In7", "space_group": "Fm-3m", "property": "a calculation that gave no result", "of": {"calculation": "the Raman spectrum"}, "method": {"name": "the Raman spectrum, for the crystal as relaxed in r²SCAN", "program": "dft"}, "caution": "The crystal's structure or ground state is in some doubt; see the notes after the results.", "structure": {"cell": {"a": 17.815}, "sites": [["Sr", "4a", 0, 0, 0], ["Sr", "4b", 0.5, 0.5, 0.5], ["Sr", "32f", 0.3705, 0.3705, 0.3705], ["Sr", "48h", 0, 0.1677, 0.1677], ["In", "24e", 0.2813, 0, 0], ["In", "32f", 0.19, 0.19, 0.19]], "relaxed_in": "r²SCAN", "starting_structure": "a calculated one from the Materials Project"}, "ground_state": {"method": "r²SCAN", "program": "dft", "energy_above_hull_meV_per_atom": 11, "magnetic_order": "antiferromagnetic"}, "notes_on_the_results": {"notes": ["It was stopped before it finished.", "The remaining notes are on the crystal's structure and ground state.", "DFT often gives a metal weak moments that the real one lacks, so this one's may not be real."]}, "run_times": {"this_calculation": ["r²SCAN finite-difference Γ-point phonons with their ground state, with its SCF unconverged (72 atoms, 36 k-points, spin-polarised): 5.9 h on 32 vCPUs (AMD EPYC).", "r²SCAN finite-difference Γ-point phonons with their ground state, unfinished (72 atoms, 36 k-points, spin-polarised): 15 h on 32 vCPUs (Intel Xeon).", "Together these used 668 vCPU-hours."]}}